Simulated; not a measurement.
{"formula": "Ga2GeTe", "space_group": "I-42d", "property": "point defect", "of": {"defect": "N on Te's site"}, "method": {"name": "HSE06 supercell at one k-point, with the atoms held where r²SCAN+rVV10 left them after a search in PBEsol, and corrected for its size", "program": "VASP 6.6.1, with our DFT code for the band gap and the permittivities, and pydefect 0.10.1 for the correction", "known_error": "Only two deep acceptors' levels were checked, which were 0.06 and 0.13 eV deeper than measured."}, "notes": ["Charges from +1 to −1 were calculated, in a supercell of 48 atoms whose images lie 11.1 Å apart. There, at one mean-value k-point, away from Γ, VASP relaxed eight defect structures with PBEsol, and then, with r²SCAN+rVV10, the best at each charge that the defect held. A relaxation stops, often at its first step in the second functional, once it is predicted to gain under 4 meV more in the first or 8 meV in the second, and that gain is counted. One that runs out of steps may have up to 50 meV left. The size correction (after Kumagai and Oba) uses a static permittivity of 15.7 to 16.3 by axis.", "Only the nearest neighbours are listed, so longer bonds may be left out.", "A shallow level's depth isn't the hybrid's own, since the model takes its mass and permittivity from the study in r²SCAN.", "The remaining notes are on the crystal's structure and ground state.", "Without spin–orbit coupling, a narrow gap in r²SCAN+rVV10 of a compound of Sb, Te, Hg or Tl can be too wide as well as too narrow.", "With spin–orbit coupling a gap in r²SCAN+rVV10 is usually too narrow, so it needn't be nearer the real one than the gap without."], "caution": "Some of these results are doubtful; see the notes after them.", "structure": {"cell": {"a": 5.934, "c": 11.879}, "sites": [["Ga", "8d", 0.2056, 0.25, 0.125], ["Ge", "4a", 0, 0, 0], ["Te", "4b", 0, 0, 0.5]], "relaxed_in": "r²SCAN+rVV10", "starting_structure": "a calculated one from the Alexandria database"}, "values": {"host_band_gap_eV": 1.13, "stable_charges": [0, -1], "transition_levels": [{"charges": "0/-1", "above_valence_band_eV": 0.01, "below_conduction_band_eV": 1.12, "kind": "shallow acceptor"}]}, "ground_state": {"method": "r²SCAN+rVV10", "program": "our DFT code", "energy_above_hull_meV_per_atom": 0, "magnetic_order": "none"}, "notes_on_the_results": {"notes": ["VASP then ran HSE06 on two of the defect's structures and on the perfect cell, with the atoms held. Those are the states that were stable in r²SCAN or might become so, and the hybrid hasn't tested any other charge. The valence-band top is the perfect cell's highest level, moved by r²SCAN's step from its k-point to the true top, and the gap of 1.1 eV is HSE06's by our DFT code. These values leave out spin–orbit coupling, which narrows the ground state's gap by 0.17 eV.", "As the Fermi level rises through the gap, the defect's charge goes from 0 to −1. (0/−1) is shallow: no deeper state of its hole was found, and a hydrogen-like model with a calculated band mass of 0.28 free-electron masses binds it by roughly 0.015 eV. No positive state was found to be stable in the gap.", "Counting from the valence-band top, the study from r²SCAN+rVV10's energies, in the same gap, has (0/−1) shallow, about 0.015 eV from the valence-band top by a hydrogen-like model.", "At a charge of −1, it has 4 Ga at 2.08 to 2.10 Å, where Te had 4 Ga at 2.73 Å.", "In HSE06 some of the charge is in a band at a charge of 0, so that state is left out.", "These further numbers aren't settled. A state at a charge of 0 isn't counted, since some of the charge is in a band. If it is counted, then by HSE06's own states, at 0 and −1, (0/−1) lies 0.07 eV inside the valence band. The energy of so spread a hole depends on the cell. At its one k-point, the perfect crystal's highest filled level lies 0.38 eV below the valence-band top, and the hole gains up to 0.10 eV by exchange with itself."]}, "run_times": {"this_property": ["Our DFT code, r²SCAN single point, 2 runs (8 atoms): 12 s (75 k-points) and 16 s (200 k-points) on 4 vCPUs (Intel Xeon).", "Our DFT code, r²SCAN single point with band energies, 3 runs (8 atoms): from 6 s (5×5×5 k-mesh, bands at 4 k-points) to 23 s (147 k-points, bands at 3 k-points) on 4 vCPUs, summing to 51 s.", "Our DFT code, HSE06 single point with band energies (8 atoms, 75 k-points, bands at 3 k-points): 58 s on 16 vCPUs (AMD EPYC).", "Our DFT code, r²SCAN DFPT Γ-point phonons, permittivity and Born charges with their ground state (8 atoms, 200 k-points, further k-points of its own for the field's response): 3.3 min on 4 vCPUs (AMD EPYC 9R45).", "pydefect, finite-size charge corrections, 8 runs: 2 to 3 s each on 4 vCPUs, summing to 18 s.", "Its runs, timed or not, include those on the perfect crystal, and the semilocal search for the defect's structures."]}}